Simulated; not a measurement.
{"formula": "Y5Ni2Bi", "space_group": "I4/mcm", "property": "optical response and colour of a metal", "method": {"name": "r²SCAN", "program": "dft", "known_error": "In our tests on 21 metals, its reflectance near 633 nm missed the measured one by 4 percentage points in the median, but by 19 to 28 in copper, TiN and AuAl₂, and in an earlier test by 38 in VN."}, "notes": ["The spectrum is that of independent particles, without local fields or spin–orbit coupling. The free electrons' damping isn't calculated, but taken as 0.1 eV. The transitions between bands are smeared by 0.1 eV, and their lifetimes, which would smooth peaks and dips, are left out.", "A reflectance is a flat surface's at normal incidence, and the colour is that of its mirror reflection in daylight. They and ε are means over polarisations. The film is free-standing and has that mean ε, and the sunlight is AM1.5G. The sphere is far smaller than the wavelength, and a value for a range is a mean over photon energy. The dip is the lowest clear local minimum from 390 to 750 nm, and its place is only rough.", "The lowest plasmon is taken as the first energy at which ε₁ rises through zero with an ε₂ under 2, or under 5 if that zero is sharp. The strongest peak of energy loss can lie far higher. Over 8 eV ε₁ often grazes zero, so the plasmon can be many eV wide, and another zero could have counted. Its energy hasn't been tested against measurement."], "structure": {"cell": {"a": 7.719, "c": 13.444}, "sites": [["Y", "4c", 0, 0, 0], ["Y", "16l", 0.1554, 0.6554, 0.1343], ["Ni", "8h", 0.3681, 0.8681, 0], ["Bi", "4a", 0, 0, 0.25]], "relaxed_in": "r²SCAN", "starting_structure": "a calculated one from the Materials Project"}, "values": {"unscreened_plasma_energy_of_free_electrons_eV": 1.94, "least_unscreened_plasma_energy_over_polarisations_eV": 1.88, "polarisation_of_plasmon_and_onset": "none, as they are those of the mean ε", "lowest_plasmon_eV": 13.5, "interband_onset_eV": null, "reflectance_percent": {"450 nm": 41, "550 nm": 48, "633 nm": 53, "650 nm": 53}, "permittivity_at_633_nm": {"ε1": -2.2, "ε2": 16}, "dip_in_reflectance": {"wavelength_nm": 460, "reflectance_percent": 41}, "interband_ε2": {"0.5 eV": 71, "0.75 eV": 44, "1 eV": 31, "1.25 eV": 26, "1.5 eV": 19, "2 eV": 15, "3 eV": 11, "5 eV": 7.1}, "plasmonic_quality_−ε1/ε2_at_633_nm": 0.14, "colour_CIELAB": {"L*": 75, "a*": 3, "b*": 7, "C*": 8}, "sunlight_absorbed_by_an_opaque_piece_percent": 46, "daylight_through_a_10_nm_film_percent": 34, "width_of_hyperbolic_range_eV": 0.0, "absorption_of_a_small_sphere_in_water_um2_per_um3": {"400 to 700 nm": 20, "700 to 1350 nm": 6.5}, "mean_interband_ε2_from_800_to_2500_nm": 35}, "ground_state": {"method": "r²SCAN", "program": "dft", "energy_above_hull_meV_per_atom": 24, "magnetic_order": "none"}, "notes_on_the_results": {"notes": ["The free electrons' plasma energy is 1.94 eV (1.9 across c and 2.0 along c). The mean ε₁ first rises through zero at 0.35 eV, but with an ε₂ of 92 that is too damped to count as a plasmon. The lowest zero that is sharp, or has little loss, is the plasmon at 13.50 eV.", "The mean ε₂ of the transitions between bands is already over 1 at 0.3 eV, the lowest energy that is looked at, so no onset is given. A clear window, in which it stays under 1 just above the plasmon, is looked for only where the plasmon lies under 5 eV.", "The absorption of a small sphere of it in water has no strong, clear peak between 0.5 and 5 eV, but rises to 69 μm² per μm³ by 5 eV. The sphere's plasmon needs ε₁ near −3.5 and a small ε₂.", "From 1.14 eV to 1.89 eV, ε₁ is negative for one polarisation and positive for another, and that is the widest of several such stretches. But to count as hyperbolic it has to be larger in size than ε₂ in both, and no such range is 0.05 eV wide. Within that stretch it comes nearest at 1.36 eV, where ε is −7.4 + 24i across c and 2.9 + 21i along c."]}, "run_times": {"this_property": ["r²SCAN single point with independent-particle optics (16 atoms, 144 k-points, 181 empty bands): 55 min on 4 vCPUs (AMD EPYC)."]}}